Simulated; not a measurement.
{"formula": "SrLa5Zn6", "space_group": "Cmmm", "property": "magnetic moments under pressure", "method": {"name": "r²SCAN, from cells of slightly less and more volume with the shape and atoms relaxed, at 0 K", "program": "dft", "known_error": "In our tests of r²SCAN on three strongly magnetic metals, the net moment's fall with pressure was within 12% of the measured one in two of them, but three times too small in YFe₂, and in 29 crystals whose d ln m/d ln V was 1 or more, another meta-GGA found no magnetic order in half, and typically differed by a factor of two in the rest."}, "caution": "Some of these results are doubtful; see the notes after them.", "structure": {"cell": {"a": 5.342, "b": 16.015, "c": 7.529}, "sites": [["Sr", "2a", 0, 0, 0], ["La", "2d", 0, 0, 0.5], ["La", "4i", 0, 0.3362, 0], ["La", "4j", 0, 0.3322, 0.5], ["Zn", "4l", 0, 0.5, 0.2613], ["Zn", "8n", 0, 0.1706, 0.2501]], "relaxed_in": "r²SCAN", "starting_structure": "a calculated one from the Alexandria database"}, "values": {"log_moment_slope_with_log_volume": null, "hydrostatic_bulk_modulus_GPa": 45.4}, "ground_state": {"method": "r²SCAN", "program": "dft", "energy_above_hull_meV_per_atom": 22, "magnetic_order": "ferromagnetic", "kind_of_order_is_decided_in_this_method": false}, "notes_on_the_results": {"notes": ["With 2% less and more volume (steps of 0.02 in ln V), and the shape and atoms relaxed, in the same magnetic order, the pressure changes by +0.94 and −0.87 GPa, which is a bulk modulus of 45.4 GPa. Each 1% of volume changes a by 0.32%, b by 0.33% and c by 0.35%.", "The integral of the spin density's size, which is 0.08 μB per atom, changes by −2.04% when squeezed and by −0.14% when stretched. Those make no single slope, as where the spin state changes. The squeezed side alone gives a d ln m/d ln V of 1.02 and the stretched side −0.07, and neither counts as a result.", "The remaining notes are on the crystal's structure and ground state.", "The magnetic order is undecided, since the lowest states are too close to rank with confidence. DFT often gives a metal weak moments that the real one lacks, so this one's may not be real."]}, "run_times": {"this_property": ["r²SCAN relaxation in a fixed cell, 6 runs (12 atoms, 270 k-points, spin-polarised): from 49 s (2 steps) to 2.8 min (4 steps) on 16 vCPUs, summing to 8.9 min."]}}